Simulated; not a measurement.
{"formula": "MoNi3", "space_group": "Pmmn", "property": "Bader charges", "method": {"name": "r²SCAN, with Bader's analysis of the density", "program": "our DFT code", "known_error": "In our tests on over 100 crystals, our DFT code's and VASP's mean charges of an element differed by 0.01 e in the median, and by about 0.3 e at most, in perchlorates, where our DFT code's match a calculation with all the electrons."}, "notes": ["A Bader charge is not an oxidation state: in a salt it's usually smaller, and in an alloy it also counts how the atoms share the space.", "Our own script averages the atoms' charges, and gives any maximum of the density on a bond between two like atoms of a non-metal or metalloid to those atoms.", "Electrons between the atoms, as in an electride, count as an atom's unless the density has a maximum there."], "caution": "The crystal's structure or ground state is in some doubt; see the notes after the results.", "structure": {"origin_choice": 2, "cell": {"a": 4.199, "b": 4.973, "c": 4.422}, "sites": [["Mo", "2a", 0.25, 0.25, 0.1543], ["Ni", "2b", 0.25, 0.75, 0.1667], ["Ni", "4e", 0.25, -0.0014, 0.6596]], "relaxed_in": "r²SCAN", "starting_structure": "a measured one from the Crystallography Open Database"}, "values": {"mean_charges_e": {"Mo": 0.79, "Ni": -0.26}, "mean_basin_volumes_Å3": {"Mo": 12.9, "Ni": 11.1}}, "ground_state": {"method": "r²SCAN", "program": "our DFT code", "energy_above_hull_meV_per_atom": 0, "magnetic_order": "none"}, "notes_on_the_results": {"notes": ["The remaining notes are on the crystal's structure and ground state.", "Learned potentials relaxed some other structures of this formula and put them higher, and DFT didn't calculate them, so one may still be lower."]}, "run_times": {"this_property": ["Our DFT code, r²SCAN single point with Bader charges (8 atoms, 896 k-points): 34 s on 4 vCPUs (AMD EPYC)."]}}